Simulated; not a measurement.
{"formula": "CrGeSe3", "space_group": "P2_1/m", "property": "band gap", "method": {"name": "HSE06, without phonons or spin–orbit coupling", "program": "dft", "known_error": "In our tests on 44 magnetic insulators of 3d metals, HSE06 missed the measured gap, mostly an edge of absorption, by 0.7 eV on average, and was usually too wide."}, "notes": ["Whether the gap is direct is judged in the zone of the magnetic cell, which is twice as large as the crystal's primitive cell and folds its bands.", "HSE06 can open a false gap in a magnetic chalcogenide, pnictide or intermetallic compound of V, Cr, Fe, Co or Ni that is really a metal, or make a real gap far too wide: in one of our tests three times the measured one.", "The remaining notes are on the crystal's structure and ground state.", "A non-collinear magnetic order, of which none was calculated, may be lower.", "r²SCAN+rVV10 can choose the wrong magnetic order, or give one to a crystal that really has none."], "caution": "The crystal's structure or ground state is in some doubt; see the notes after the results.", "structure": {"cell": {"a": 6.459, "b": 3.677, "c": 9.158, "beta": 88.84}, "sites": [["Cr", "2e", 0.0762, 0.25, 0.3354], ["Ge", "2e", 0.4308, 0.25, 0.7025], ["Se", "2e", 0.0797, 0.25, 0.8146], ["Se", "2e", 0.3914, 0.25, 0.166], ["Se", "2e", 0.7608, 0.25, 0.5105]], "relaxed_in": "r²SCAN+rVV10", "starting_structure": "a calculated one from the Alexandria database"}, "values": {"band_gap_eV": 0.17, "gap_type": "indirect", "least_direct_gap_eV": 1.08}, "ground_state": {"method": "r²SCAN+rVV10", "program": "dft", "energy_above_hull_meV_per_atom": 47, "band_gap_eV": 0.07, "magnetic_order": "antiferromagnetic"}, "notes_on_the_results": {"notes": ["The remaining notes are on the crystal's structure and ground state.", "The crystal lies 47 meV per atom above another structure of this formula, one built by analogy with a form of CrGeTe₃, in space group R-3.", "Against the structure on which the magnetic orders were first compared, the lowest one's relaxation strains the crystal by up to 1.7% and shifts atoms by up to 0.09 Å.", "Calculated moments can open a gap as narrow as this crystal's in one that is really a metal, as r²SCAN's do in TaSe₂, though a real gap may also be wider."]}, "run_times": {"this_property": ["HSE06 single point with band energies, 2 runs (20 atoms, 18 k-points, bands at 11 k-points, spin-polarised): 82 to 92 s each on 16 vCPUs (AMD EPYC).", "PBEsol+U single point, 6 runs (20 atoms, 8 k-points, spin-polarised): 8 to 17 s each on 4 vCPUs (AMD EPYC), summing to 74 s.", "PBEsol+U search for the lowest filling of the orbitals (20 atoms, 8 k-points, spin-polarised, light settings): 31 s on 4 vCPUs (AMD EPYC).", "Together these used 53 vCPU-minutes."]}}